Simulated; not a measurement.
{"formula": "Cs5RbZnFeO5", "space_group": "Cm", "property": "magnetic ground state among collinear orders", "method": {"name": "r²SCAN+U (U = 2.5 eV on Fe)", "program": "dft", "known_error": "On oxides and halides with a U in our tests, it told rightly whether a magnet has a net moment or is an antiferromagnet in 158 of 184, missed measured ordered moments by 0.3 μB on average, and gave an order to 10 of 11 that really have none. Its competing phases and elements may have used any of our builds. Put on one zero, their energies agreed within 0.13 meV per atom in nine of ten, but about one magnetic run in fifty ended in another state."}, "notes": ["The moments are spins alone, and a site's is that within a sphere whose radius is about 0.4 of its atom's shortest bond.", "A label such as O1 counts that element's sites, in the structure's order.", "In our tests on oxides, the gap in r²SCAN with a U missed measured ones by 0.5 eV on average, and was about as often too wide as too narrow."], "caution": "Some of these results are doubtful; see the notes after them.", "structure": {"cell": {"a": 7.428, "b": 12.282, "c": 7.277, "beta": 97.98}, "sites": [["Cs", "2a", 0, 0, 0], ["Cs", "4b", 0.126, 0.2554, 0.3305], ["Cs", "4b", 0.1264, 0.2916, 0.8262], ["Rb", "2a", 0.2725, 0, 0.6505], ["Zn", "2a", 0.4272, 0, 0.1685], ["Fe", "2a", 0.8119, 0, 0.5235], ["O", "2a", 0.5615, 0, 0.4153], ["O", "4b", 0.3407, 0.131, 0.0526], ["O", "4b", 0.4336, 0.3709, 0.5993]], "relaxed_in": "r²SCAN+U (U = 2.5 eV on Fe)", "starting_structure": "a calculated one from the Open Quantum Materials Database"}, "values": {"magnetic_order": "ferromagnetic", "kind_of_order_is_decided_in_this_method": false, "net_moment_μB_per_formula_unit": 4.0, "magnetisation_T": 0.14, "site_moments_μB": {"Fe": 3.24, "O1": 0.09, "O3": 0.12}, "list_of_orders": [{"order": "spins opposed in all of the Fe–Fe pairs at 7.18 Å and all at 7.28 Å", "energy_meV_per_magnetic_atom": -0.3}, {"order": "spins opposed in half of the Fe–Fe pairs at 7.18 Å and all at 7.28 Å", "energy_meV_per_magnetic_atom": -0.2}, {"order": "spins opposed in none of the Fe–Fe pairs at 7.18 Å and all at 7.28 Å", "energy_meV_per_magnetic_atom": -0.2}, {"order": "spins opposed in all of the Fe–Fe pairs at 7.18 Å and none at 7.28 Å", "energy_meV_per_magnetic_atom": -0.1}, {"order": "parallel spins", "energy_meV_per_magnetic_atom": 0}]}, "ground_state": {"method": "r²SCAN+U", "program": "dft", "energy_above_hull_meV_per_atom": 18}, "notes_on_the_results": {"notes": ["By their coarse meshes of k-points, the list's energies can be several meV off.", "The magnetic order is undecided, since the lowest states are too close to rank with confidence. One of them has opposed spins and no net moment, and the values are for another. The spins lie 7.2 Å or more apart and hardly couple, so they would be paramagnetic at all but the lowest temperatures.", "No state is clearly lower than this one, of those found from seven collinear starts. The list's distances and energies, per Fe, are from rougher runs with fewer k-points, on the structure relaxed from parallel spins. With the full k-points, and relaxed only where that promised a gain, the best other state lies 0.3 meV per Fe lower. That is so slight that parallel spins are shown by convention. The gap depends on the order: in r²SCAN+U and on the same k-points, another state, with opposed spins and no net moment, has a gap that is 0.13 eV wider. The list leaves out further states, from 0.0 up.", "The electrons with a U may settle in several states, and this is the lowest that a search found in this cell."]}}